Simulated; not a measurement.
{"subject": "InGaZnO₄ with Tl on 11.1% of the Zn sites (1.4×10²¹ cm⁻³)", "series": ["Dopants on 11.1% of the Zn sites of InGaZnO₄ (1.4×10²¹ cm⁻³)", "Tl on Zn in InGaZnO₄"], "host": {"name": "InGaZnO₄", "space_group": "R3m", "conventional_vectors_ang": {"a": [-1.655, 2.867, 0.0], "b": [3.311, 0.0, 0.0], "c": [0.0, 0.0, -25.765]}, "about": "Its lattice was relaxed beforehand in our DFT code, with r²SCAN. It's a crystal with its Ga and Zn in separate layers. Real IGZO has those mixed, and in transistors is mostly amorphous.", "conduction_edge_at": "Γ", "valence_edge_at": "0.33 of the way from Γ to Z"}, "cell": {"about": "One neutral dopant in a periodic cell with the undoped lattice, so the dopants form an ordered array, all of them substitutional, with no pairs, clusters or compensating defects. It doesn't show whether so much can be dissolved, or how much of it would be active in a real sample. In particular, one neutral dopant can't form a negative DX centre by taking another's electron.", "formula": "Zn8In9Ga9O36Tl", "nearest_dopants_apart_ang": 9.9, "vectors_ang": [[-4.966, 8.601, 0.0], [9.932, 0.0, 0.0], [4.966, -0.956, -8.588]]}, "structure": {"method": "r²SCAN in VASP 6.6.1 (our patched build), on a k-mesh of 3×3×3, through Γ, with our own optimiser. PBEsol first relaxed 6 starts with no symmetry in a cell of 63 atoms: the dopant on its site, with its neighbours moved out or in, with a bond broken in either of two ways, and shaken. r²SCAN then relaxed the lowest few there, each with the symmetry that it nearly had, and the best once more with no symmetry and a bond stretched. A form with less symmetry is taken only if it's lower by about 0.03 eV. In r²SCAN, a dopant whose valence differs from the replaced atom's began with a moment, and unless one is given lost it, or was lower without it. A hybrid's own relaxation, which wasn't run, might trap a carrier that this leaves free.", "site": "Zn site, beside 4 O", "point_group": "m", "dopant's_move_ang": 0.05, "bonds_ang": ["O 2.137", "O 2.188", "O 2.196", "O 2.196"], "the_replaced_atom's_bonds_ang": ["O 1.969", "O 1.993", "O 1.993", "O 1.993"], "atoms_near_the_dopant_ang": ["Tl 0.000 0.000 0.000", "O 0.000 -0.004 -2.137", "O 0.000 2.087 0.658", "O -1.817 -1.040 0.663", "O 1.817 -1.040 0.663", "O 0.000 0.005 2.501", "Ga -1.677 -0.973 2.618", "Ga 1.677 -0.973 2.618", "Ga 0.000 1.948 2.631", "Zn 3.360 0.020 0.016", "Zn -3.360 0.020 0.016", "Zn 1.672 -2.915 0.018", "Zn -1.672 -2.915 0.018", "Zn -1.692 2.911 0.032", "Zn 1.692 2.911 0.032", "In 0.000 1.948 -3.062", "In -1.678 -0.966 -3.095", "In 1.678 -0.966 -3.095", "O 3.287 0.002 -1.935", "O -3.287 0.002 -1.935", "O 1.657 -2.840 -1.938", "O -1.657 -2.840 -1.938", "O -1.647 2.861 -1.925", "O 1.647 2.861 -1.925", "O 0.000 -3.811 0.603", "O 3.310 1.908 0.612", "O -3.310 1.908 0.612"], "notes": ["This cell's shape keeps only a mirror of the crystal's symmetry."]}, "lattice_strain": {"method": "r²SCAN in VASP 6.6.1 (our patched build): the doped cell's stress, less the undoped cell's and corrected for the plane waves' cutoff and the forces left on its atoms, over the host's stiffness. This is the strain that would free the cell, to first order, averaged over the dopant's orientations. It includes the free carriers' own effect. The bands below are at the undoped lattice, and the gap's further change is the undoped host's under this strain, in r²SCAN.", "known_error": "Against measured lattices, for 17 dopants in Si, Ge, diamond, GaAs, GaSb and two oxides, the median error in the strain over the dopants' density was 0.25 Å³, or 9%, with every sign right, which passed our check. In those oxides, Nb's in SrTiO₃ was 1% too large, and Sn's in In₂O₃ 37% too small. It has no layered host.", "mean_linear_strain_percent": 0.596, "by_axis_percent": {"across c": 0.341, "along c": 1.105}, "linear_strain_over_the_dopants'_density_ang3": 4.37, "gap's_further_change_eV": -0.082}, "bands": {"method": "Each method is a self-consistent run in VASP 6.6.1 (our patched build) on the structure above, with a Gaussian smearing of 0.08 eV and no spin–orbit coupling. Our own script unfolds its orbitals by projecting them on the host's Bloch states. A doped cell's band edge is where most of the weight of the host's edge state has gone, so the dopant's own states may lie in the gap beyond it. Where the dopant splits degenerate states, an edge or valley is the mean of those that fold onto one k-point of the cell. Changes are from the same cell with no dopant, and an edge's own shift is against the mean potential at the cores of the host's atoms beyond the dopant's neighbours. A share on an atom is that of the weight within all the atoms' spheres. Carriers count as free where over half of their orbital (or 35%, if that gives a whole number of them) lies on the host's few states nearest the edge, or nearly all on its nearest dozen, and the edge itself holds some. Two filled orbitals that share one such state evenly count as one. The plane waves reach 430 eV, with the PAW files Ga_d_GW, In_d_GW, O_GW, Tl_d_GW and Zn_GW. The undoped host's Fermi surface for that many carriers comes from fine k-meshes of its primitive cell, in the same method, at 0 K, and gives the rigid bands' values. The unfolded band's shift and slope at one pair of k-points then give the values with the dopant, and those with the same carriers in a uniform background in its place. Those points lie away from the array's Bragg planes, on HSE06's surface for the nearest of 0.5, 1, 2 or 3 carriers in the cell. An ordered array also slows an orbital just by mixing in the host's states that it folds nearby, as a random alloy wouldn't. So the slope is divided by that which the same mixture of up to 14 of the nearest would have in the rigid bands. The Fermi level and the edges keep the array's repulsion between those states, except among nearly level ones, whose mean is taken. The optical mass is ne²/ε₀ωp², with ωp unscreened, so a measured plasma edge lies lower by about √ε∞. It has no enhancement by phonons. None of these functionals has the carriers' dynamical screening, which narrows a real doped crystal's gap, and only the hybrid has part of their exchange. The absorption edge is the lowest vertical transition that the carriers don't block, whether or not it's allowed, with no excitons or band tails. The band that holds no carriers is taken to shift as its edge does. Levels are from the doped cell's valence edge, and their ranges are over the k-points that were run. The dopant's own are the states with over a quarter of their weight on it, within the energies that were looked at. For these levels, an edge that isn't well defined is taken as the undoped cell's, aligned by the potential at the cores, or, in a cell with no free carriers or partly filled band, as its lowest empty level, if that is higher.", "known_error": "The masses missed our check against measured plasma energies: for 10 pairs of host and dopant, HSE06's median error was 32%, and the meta-GGAs' 19 to 34%. In HSE06, Mo in In₂O₃ got no mass, and counts as a miss. P in Ge was within 1%, Sn in In₂O₃ about 10% too light, C in GaAs 45% too heavy, and Nb in SrTiO₃ 65% too light. Two labs' masses for Al in ZnO themselves differ by a factor of 1.8. The rise of the absorption edge, or of the Fermi level over the valence edge, missed our check: for 10 donors in oxides and GaN, HSE06's was always above the measured one, by a median of 0.24 eV, or 82%, and the meta-GGAs' by 0.23 to 0.29 eV. It had the right order in 39 of the 41 pairs of one lab's samples that differ by over 0.05 eV. The gap's narrowing by carriers missed our check: for Si in β-Ga₂O₃ and Zn in GaAs, HSE06 gave only about 12% of that inferred from measurements, and the meta-GGAs about 5%. Which of a dopant's carriers are bound, and its own levels, weren't checked against measurements, and one dopant in a cell can't be a mixture of charge states. Mo on 6.25% of In₂O₃'s In sites has no free electrons here in HSE06, though measured Mo-doped films have 2 to 5×10²⁰ cm⁻³. In our tests on F in ZnO and Al in Si, a cutoff of 620 eV with finer grids moved the meta-GGAs' change of gap, Fermi level and mass by at most 1%. For Al in 54 atoms of Si, a finer k-mesh moved HSE06's by 3%, 1% and under 1%. The array's shape matters. For 147 dopants in two shapes of cell, scaled to one concentration, r²SCAN's change of gap differed by a median of 0.012 eV (28% of it), and for one in ten by over 0.04 eV, or more than its own size. Between two shapes of cell, for 120 donors and acceptors in r²SCAN, the dopant's effect on the Fermi level differed by a median of 0.006 eV (2% of its depth), and for one in ten by over 0.04 eV (9%). Its effect on the mass differed by under 4% of the mass for nine in ten.", "HSE06, a screened hybrid": {"k_mesh": "2×2×2, shifted off Γ", "spin": "It was started with a moment, and the array's moments are all parallel. An edge's level is the two spins' mean.", "outcome": "Each dopant gives 1 free electron to the host's conduction band, or 1.4×10²¹ cm⁻³.", "moment_bohr_magnetons": {"in_the_dopant's_sphere": 0.1, "in_its_neighbours'": 0.12}, "undoped_gap_eV": 2.995, "gap_change_eV": -0.349, "conduction_edge": {"shift_eV": -0.44, "weight_kept_percent": 86, "on_the_dopant_percent": 12.0, "split_in_the_majority_spin_between": [{"shift_eV": -0.534, "weight_percent": 86}, {"shift_eV": 1.517, "weight_percent": 13}], "minority_spin_over_majority_eV": 0.186}, "valence_edge": {"shift_eV": -0.091, "weight_kept_percent": 91, "on_the_dopant_percent": 0.9, "minority_spin_over_majority_eV": 0.019}, "free_electrons": {"undoped_in_a_uniform_background": {"gap_change_eV": -0.13, "fermi_level_above_the_conduction_edge_eV": 1.374, "absorption_edge's_rise_eV": 1.253, "optical_mass_in_electron_masses": 0.441, "unscreened_plasma_energy_eV": 2.06}, "undoped_with_rigid_bands": {"fermi_level_above_the_conduction_edge_eV": 1.329, "absorption_edge's_rise_eV": 1.338, "optical_mass_in_electron_masses": 0.453, "optical_mass_by_axis": {"across c": 0.424, "along c": 0.526}, "unscreened_plasma_energy_eV": 2.04, "states_at_the_fermi_level_per_eV_cm3": 2e+21}}, "notes": ["We couldn't follow the unfolded band at the sampled k-points, where the dopant mixes strongly with it or another band crosses it, so it's given no Fermi level or mass."]}, "r²SCAN, a meta-GGA": {"k_mesh": "3×3×3, through Γ", "spin": "It was started with a moment, and lost it.", "outcome": "Each dopant gives 1 free electron to the host's conduction band, or 1.4×10²¹ cm⁻³.", "undoped_gap_eV": 1.749, "gap_change_eV": -0.195, "conduction_edge": {"shift_eV": -0.296, "weight_kept_percent": 90, "on_the_dopant_percent": 10.0, "split_between": [{"shift_eV": -0.296, "weight_percent": 90}, {"shift_eV": 1.626, "weight_percent": 9}]}, "valence_edge": {"shift_eV": -0.101, "weight_kept_percent": 92, "on_the_dopant_percent": 0.7}, "free_electrons": {"undoped_in_a_uniform_background": {"gap_change_eV": -0.002, "fermi_level_above_the_conduction_edge_eV": 1.344, "absorption_edge's_rise_eV": 1.35, "optical_mass_in_electron_masses": 0.463, "unscreened_plasma_energy_eV": 2.01}, "undoped_with_rigid_bands": {"fermi_level_above_the_conduction_edge_eV": 1.338, "absorption_edge's_rise_eV": 1.346, "optical_mass_in_electron_masses": 0.464, "optical_mass_by_axis": {"across c": 0.444, "along c": 0.512}, "unscreened_plasma_energy_eV": 2.01, "states_at_the_fermi_level_per_eV_cm3": 2.1e+21}}, "notes": ["We couldn't follow the unfolded band at the sampled k-points, where the dopant mixes strongly with it or another band crosses it, so it's given no Fermi level or mass.", "It may also have a state with a moment, as another method does. Their energies weren't compared."]}, "TASK, a meta-GGA made for band gaps": {"k_mesh": "3×3×3, through Γ", "spin": "It was started with a moment, and the array's moments are all parallel. An edge's level is the two spins' mean.", "outcome": "The dopant mixes so strongly with the host's conduction band that its electrons are neither clearly free nor clearly bound, so they are given no number, Fermi level or mass.", "moment_bohr_magnetons": {"cell": 0.81, "in_the_dopant's_sphere": 0.24, "in_its_neighbours'": 0.29}, "undoped_gap_eV": 2.671, "conduction_edge": {"note": "It isn't well defined, since the dopant spreads its weight over levels that lie well apart.", "split_in_the_majority_spin_between": [{"shift_eV": -0.52, "weight_percent": 78}, {"shift_eV": 1.123, "weight_percent": 21}]}, "valence_edge": {"shift_eV": -0.044, "weight_kept_percent": 94, "on_the_dopant_percent": 1.0, "minority_spin_over_majority_eV": 0.036}, "dopant's_own_levels": [{"shell": "s", "lies": "in the conduction band", "spin": "majority", "mean_eV": 2.9, "range_eV": [2.7, 3.03], "filled_percent": 89, "on_the_dopant_percent": 35}], "energies_looked_at_eV": [-1.2, 6.2]}, "LAK, a meta-GGA made for gaps and bonding": {"k_mesh": "3×3×3, through Γ", "spin": "It was started with a moment, and lost it.", "outcome": "Each dopant gives 1 free electron to the host's conduction band, or 1.4×10²¹ cm⁻³.", "undoped_gap_eV": 1.981, "gap_change_eV": -0.212, "conduction_edge": {"shift_eV": -0.31, "weight_kept_percent": 89, "on_the_dopant_percent": 12.0, "split_between": [{"shift_eV": -0.31, "weight_percent": 89}, {"shift_eV": 1.558, "weight_percent": 10}]}, "valence_edge": {"shift_eV": -0.097, "weight_kept_percent": 92, "on_the_dopant_percent": 0.7}, "free_electrons": {"undoped_in_a_uniform_background": {"gap_change_eV": 0.017, "fermi_level_above_the_conduction_edge_eV": 1.312, "absorption_edge's_rise_eV": 1.337, "optical_mass_in_electron_masses": 0.463, "unscreened_plasma_energy_eV": 2.02}, "undoped_with_rigid_bands": {"fermi_level_above_the_conduction_edge_eV": 1.309, "absorption_edge's_rise_eV": 1.317, "optical_mass_in_electron_masses": 0.464, "optical_mass_by_axis": {"across c": 0.443, "along c": 0.511}, "unscreened_plasma_energy_eV": 2.01, "states_at_the_fermi_level_per_eV_cm3": 2.1e+21}}, "notes": ["We couldn't follow the unfolded band at the sampled k-points, where the dopant mixes strongly with it or another band crosses it, so it's given no Fermi level or mass.", "It may also have a state with a moment, as another method does. Their energies weren't compared."]}}, "run_times": ["PBEsol relaxation of a doped cell in VASP, 6 runs (63 atoms): 272 to 490 s each on 8 vCPUs (AMD EPYC, Intel Xeon).", "r²SCAN relaxation of a doped cell in VASP, 3 runs (63 atoms): 1,522 to 4,621 s each on 32 vCPUs (AMD EPYC).", "r²SCAN bands of the doped cell in VASP, 2 runs (63 atoms): 1,498 to 2,261 s each on 32 vCPUs (AMD EPYC).", "r²SCAN bands of the undoped cell in VASP (63 atoms): 956 s on 32 vCPUs (AMD EPYC).", "r²SCAN bands of the undoped cell with carriers in a uniform background in VASP (63 atoms): 1,035 s on 32 vCPUs (AMD EPYC).", "TASK bands of the doped cell in VASP (63 atoms): 2,325 s on 32 vCPUs (AMD EPYC).", "TASK bands of the undoped cell in VASP (63 atoms): 708 s on 32 vCPUs (AMD EPYC).", "LAK bands of the doped cell in VASP (63 atoms): 1,715 s on 32 vCPUs (AMD EPYC).", "LAK bands of the undoped cell in VASP (63 atoms): 660 s on 32 vCPUs (AMD EPYC).", "LAK bands of the undoped cell with carriers in a uniform background in VASP (63 atoms): 669 s on 32 vCPUs (AMD EPYC).", "HSE06 bands of the doped cell in VASP (63 atoms): 13,014 s on 32 vCPUs (AMD EPYC).", "HSE06 bands of the undoped cell in VASP (63 atoms): 5,249 s on 32 vCPUs (AMD EPYC).", "HSE06 bands of the undoped cell with carriers in a uniform background in VASP (63 atoms): 11,354 s on 32 vCPUs (Intel Xeon).", "r²SCAN stress of the doped cell in VASP (63 atoms): 2,592 s on 32 vCPUs (AMD EPYC).", "r²SCAN stress of the undoped cell in VASP (63 atoms): 613 s on 32 vCPUs (AMD EPYC)."]}